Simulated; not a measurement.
{"formula": "Mg2Pd4BiSb", "space_group": "R-3m", "property": "relaxed structure and formation energy", "method": {"name": "r²SCAN", "program": "dft", "known_error": "On compounds other than oxides and halides in our tests, it missed measured formation enthalpies by 0.06 eV per atom and volumes by 1.6% on average. Its competing phases and elements may have used any of our builds. Put on one zero, their energies agreed within 0.13 meV per atom in nine of ten, but about one magnetic run in fifty ended in another state."}, "notes": ["A learned potential took the relaxation's first steps, and DFT finished it. No distortion of lower symmetry was looked for, except any that an order of spins or orbitals brings, so the crystal may be unstable against one.", "The values with spin–orbit coupling rest on a further run, with no atom moved. All the others leave it out. In our tests on four compounds of Pb, formation energies lay 0.12 eV per atom below measured enthalpies on average without the coupling, and 0.03 below with it.", "The hull is built from a list of measured and predicted phases of these elements, in the same method. Most of those were relaxed by a learned potential and then loosely by DFT, which in a few left the potential's cell as it was.", "In our tests the cohesive energies of 22 transition metals missed by 0.4 eV per atom on average, and a compound carries its elements' errors in proportion.", "Without spin–orbit coupling, which lowers free atoms of Tl, Pb, Bi and Po, the cohesive energy is too high.", "The states at the Fermi level are averaged over about 0.1 eV.", "A label such as Pd1 counts that element's sites, in the structure's order.", "Our list of phases has no other structure of this formula, so none was compared."], "structure": {"cell": {"a": 4.632, "c": 22.917}, "sites": [["Mg", "6c", 0, 0, 0.2499], ["Pd", "6c", 0, 0, 0.1289], ["Pd", "6c", 0, 0, 0.3808], ["Bi", "3a", 0, 0, 0], ["Sb", "3b", 0, 0, 0.5]], "relaxed_in": "r²SCAN", "before_relaxation": {"source": "a calculated one from the Alexandria database", "space_group": "R-3m", "cell": {"a": 4.672, "c": 23.08}, "sites": [["Mg", "6c", 0, 0, 0.2501], ["Pd", "6c", 0, 0, 0.1295], ["Pd", "6c", 0, 0, 0.3799], ["Bi", "3a", 0, 0, 0], ["Sb", "3b", 0, 0, 0.5]]}}, "values": {"formation_energy_eV_per_atom": -0.523, "energy_above_hull_meV_per_atom": 53, "cohesive_energy_eV_per_atom": 3.6, "band_gap_eV": 0.0, "states_at_fermi_level_per_eV_per_atom": 0.32, "unenhanced_sommerfeld_coefficient_mJ_per_K2_per_mol_of_atoms": 0.74, "density_g_per_cm3": 9.42, "volume_Å3_per_atom": 17.75, "magnetic_order": "none", "formation_energy_with_spin_orbit_eV_per_atom": -0.492, "band_gap_with_spin_orbit_eV": 0.0, "states_at_fermi_level_with_spin_orbit_per_eV_per_atom": 0.33, "dimensions_of_bonding": 3, "is_polar": false, "nearest_neighbours_Å": {"Pd–Sb": 2.73, "Mg–Pd": 2.77, "Pd–Bi": 2.89}, "neighbours": {"Mg": "8 Pd at 2.77 to 3.00 Å, 3 Sb at 3.28 Å and 3 Bi at 3.29 Å", "Pd1": "4 Mg (1 at 2.77 and 3 at 2.87 Å), 3 Sb at 2.81 Å, 1 Bi at 2.95 Å and 6 Pd (3 at 3.19 and 3 at 3.26 Å)", "Pd2": "1 Sb at 2.73 Å, 4 Mg (3 at 2.80 and 1 at 3.00 Å), 3 Bi at 2.89 Å and 3 Pd at 3.26 Å", "Bi": "8 Pd (6 at 2.89 and 2 at 2.95 Å) and 6 Mg at 3.29 Å", "Sb": "8 Pd (2 at 2.73 and 6 at 2.81 Å) [cube]"}, "lowest_mixture_of_other_formulas": [{"formula": "Mg2Pd5Sb", "space_group": "Pbam", "share_of_atoms": 0.5, "formation_energy_eV_per_atom": -0.639, "structure_is_from": "Alexandria"}, {"formula": "MgPdBi", "space_group": "F-43m", "share_of_atoms": 0.188, "formation_energy_eV_per_atom": -0.501, "structure_is_by_analogy": true}, {"formula": "MgPdSb", "space_group": "F-43m", "share_of_atoms": 0.188, "formation_energy_eV_per_atom": -0.668, "structure_is_from": "the Materials Project"}, {"formula": "PdBi", "space_group": "P6_3/mmc", "share_of_atoms": 0.125, "formation_energy_eV_per_atom": -0.298, "structure_is_from": "the Materials Project"}], "energy_above_that_mixture_meV_per_atom": 53}, "notes_on_the_results": {"notes": ["The formation energy is relative to hcp Mg, fcc Pd (ferromagnetic in r²SCAN, unlike the real metal; the moments lower that metal by about 10 meV per Pd atom), rhombohedral Bi and rhombohedral Sb.", "No lower state came from starting with parallel spins."]}, "run_times": {"relaxation_and_ground_state": ["The learned potential PET-MAD, first guess at the structure, which DFT may not use (8 atoms): 20 s on 4 vCPUs (AMD EPYC).", "r²SCAN single point, 5 runs (8 atoms): from 7 s (256 k-points, light settings) to 14 s (256 k-points, spin-polarised, light settings) on 4 vCPUs (AMD EPYC), summing to 54 s.", "r²SCAN relaxation (8 atoms, 256 k-points, 5 steps): 12 s on 4 vCPUs (AMD EPYC).", "r²SCAN single point with band energies (8 atoms, 392 k-points, bands at 154 k-points): 11 s on 16 vCPUs (AMD EPYC).", "r²SCAN single point with density of states (8 atoms, 196 k-points, 1,568-point k-mesh for the density of states): 15 s on 4 vCPUs (AMD EPYC).", "r²SCAN+SOC single point with density of states (8 atoms, 196 k-points, 1,568-point k-mesh for the density of states): 28 s on 16 vCPUs (AMD EPYC).", "Together these used 17 vCPU-minutes."]}}